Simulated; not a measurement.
{"formula": "LiNO2·H2O", "space_group": "P2_1/c", "property": "spin–orbit splittings at the band edges", "method": {"name": "r²SCAN with spin–orbit coupling", "program": "dft", "known_error": "In our tests on 11 semiconductors with no atom heavier than tellurium, r²SCAN's split-off energies were typically 5% under the measured ones (in Carrier and Wei, arXiv:cond-mat/0403409), while its gaps are usually too narrow, and its spin splittings have had only one test against measurement (Sakano et al., arXiv:1205.3005)."}, "notes": ["The bands, and so the gap, were made self-consistent with spin–orbit coupling, with no atom moved.", "The crystal has an inversion, which with time reversal keeps every level twofold, so no band's spins are split.", "Coordinates of k are in the reciprocal axes of the conventional cell.", "The remaining notes are on the crystal's structure and ground state.", "The gap in r²SCAN+rVV10 is typically 20 to 30% too narrow, by our tests."], "values": {"r²SCAN_gap_without_the_coupling_eV": 3.24, "r²SCAN_gap_with_the_coupling_eV": 3.24, "valence_top_at": "near k = (0.36, 0, −0.69)", "conduction_bottom_at": "zone-boundary point k = (0.5, 0, 0)", "valence_spin_splitting_meV": 0, "valence_spin_splitting_coefficient_α_eV_Å": 0, "conduction_spin_splitting_meV": 0, "conduction_spin_splitting_coefficient_α_eV_Å": 0}, "structure": {"cell": {"a": 3.236, "b": 14.029, "c": 6.398, "beta": 109.63}, "sites": [["Li", "4e", 0.1178, 0.1652, 0.3577], ["N", "4e", 0.2474, 0.1395, 0.7703], ["H", "4e", 0.429, 0.5369, 0.2412], ["H", "4e", 0.5808, 0.6146, 0.434], ["O", "4e", 0.1035, 0.2174, 0.6776], ["O", "4e", 0.3148, 0.0782, 0.6438], ["O", "4e", 0.4654, 0.6058, 0.2717]], "relaxed_in": "r²SCAN+rVV10", "starting_structure": "a measured one from the Crystallography Open Database"}, "ground_state": {"method": "r²SCAN+rVV10", "program": "dft", "energy_above_hull_meV_per_atom": 78, "magnetic_order": "none"}, "notes_on_the_results": {"notes": ["Without the coupling, neither edge is a threefold level that lies clear of the other bands, so no split-off energy is given.", "The remaining notes are on the crystal's structure and ground state.", "Its volume ends 7% smaller than in the measured structure from which it began. The calculation leaves out thermal and zero-point expansion."]}, "run_times": {"this_property": ["r²SCAN single point (28 atoms, 36 k-points): 9 s on 4 vCPUs (AMD EPYC).", "r²SCAN single point (28 atoms, 140 k-points): 9 s on 16 vCPUs (AMD EPYC).", "r²SCAN single point with band energies, 3 runs (28 atoms, 36 k-points): from 6 s (bands at 32 k-points) to 16 s (bands at 95 k-points) on 16 vCPUs (AMD EPYC), summing to 29 s.", "r²SCAN+SOC single point with band energies (28 atoms, 36 k-points, with a search for the band edges over many further k-points): 13 s on 16 vCPUs (AMD EPYC).", "Together these used 14 vCPU-minutes."]}}